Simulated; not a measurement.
{"material": "amorphous SiO₂/largely crystalline HfO₂ with an oxide layer of 50% Ga and 50% Tc", "family": "dipole layers between amorphous silica and largely crystalline hafnia", "design": {"dopant": "Ga", "codopant": "Tc", "share": 50}, "added_cations_1e14_per_cm2": {"Ga": 3.63, "Tc": 3.63}, "method": "Learned potentials made this structure. NEP89 quenched the two films, and PET-MAD relaxed them, and then, with every mass set to 25 u, melted the middle of the stack at 5000 K, held it at 3200 K for 4.5 ps, cooled it to 1400 K in 9 ps and then to 100 K, and relaxed it. r²SCAN at 500 eV (PAW, Γ point, dipole correction) then relaxed it for up to 12 steps, towards 0.12 eV/Å. Atoms tagged 0 stayed where the potentials put them, and those tagged 2 moved as one body. The undoped stacks' and crystalline oxides' values were calculated beforehand in the DFT code, with the same PAW files. A threshold shift is the vacuum step of a blank, which is the same stack with a layer of HfO₂, less this stack's. In trials with Tc alone, no chain of bonds joined the silica to the hafnia in 8 of 11 cells. The shift of such a cell is that of two separate faces with the oxide between them, and not of a bonded gate stack.", "check_against_measurements": "This method missed its check: for six elements, differences between mean shifts were 0.32 V off, where 0.25 was allowed and predicting no change gives 0.44. That supports a large change's direction, and not its size. The other quantities are unchecked. No measured shift was compared for Ga. No measured shift was compared for Tc.", "limits": "There is no silicon channel, gate metal or fixed charge, and the layer was put at the interface by hand. The potentials have no explicit long-range electrostatics. PET-MAD's energies favour large dipoles more than r²SCAN's do, so it probably exaggerates differences between layers. The slab's free faces can set its gap. The melt's height is fixed by an assumed volume for each oxide, which the added thickness mostly repeats.", "note": "This is one small glass. Its step scatters from glass to glass by 0.6 to 1.2 V, depending on the layer, so only the mean of many is a prediction. A state's shares are as the DFT code divides it among the atoms, and another division would give other shares.", "zero_of_the_shifts": "The blank only adds HfO₂ to HfO₂, which should shift nothing, yet its vacuum step lies 0.26 ± 0.05 V from that of the stack with no layer, for an unknown cause. So the zero of these shifts is unsure by about that much, and those from the blank were mostly more negative than the measured ones. This layer's mean shift is negative from the blank and positive from the stack with no layer, so the calculation doesn't show which way it moves a threshold.", "threshold_shift_of_all_cells_V": {"mean": -0.066, "standard_error": 0.079, "cells": 108, "mean_from_the_stack_with_no_layer": 0.228}, "r2SCAN": {"vacuum_step_hafnia_less_silica_eV": -1.972, "slab_gap_eV": 1.552, "highest_filled_state_shares": {"O": 0.96, "Si": 0.03, "Hf": 0.0, "Ga": 0.01, "Tc": 0.0}, "lowest_empty_state_shares": {"O": 0.5, "Si": 0.0, "Hf": 0.02, "Ga": 0.01, "Tc": 0.48}, "threshold_shift_V": 0.472, "largest_force_left_eV_per_angstrom": 0.062, "dopants": {"Ga": {"effective_coordination_number": 4.11, "oxygen_bond_angstrom": 1.848, "share_of_its_oxygens_on_Si": 0.39, "share_of_its_oxygens_on_Hf": 0.39}, "Tc": {"effective_coordination_number": 3.89, "oxygen_bond_angstrom": 1.721, "share_of_its_oxygens_on_Si": 0.06, "share_of_its_oxygens_on_Hf": 0.44}}, "Si_O_Si_bridges": 44, "oxygens_on_one_Si": 8, "O_O_bonds": 0}, "structure_from_the_learned_potentials": {"cell_angstrom": [10.5, 10.5, 31.0], "elements": "O Si O O O O Si O O O Si O O O Si O O Si O Si O Si O O O Si O Si Si O Si Si O O O O Si O O O O O Si O O O O O Si Si Si Si O O O O O O O O Si O O Si Si Si O O Si O Si O O Hf O Hf Hf Hf Hf O Hf O Hf Hf O O Hf O Hf O Hf O Hf O O Hf O O O Hf O Hf O O O O O O O O O O Hf O O O O O O O O O O O Hf Hf Hf O Hf O O Hf O O O O Hf O Hf O Hf O O O O O Ga O O Ga Tc O O O Tc Tc Ga O O Ga O O O O O O O O O Tc O O", "tags": "0101000010011010010001010111010000100011110111101101010110111110100100111122112212211212121122221111122122211221212221111222122111121211122221211111111111111111111111111111", "positions_angstrom": [[2.121, 7.28, 5.475], [6.386, 9.469, 9.937], [10.264, 1.556, 8.21], [5.65, 3.726, 14.007], [2.691, 8.242, 7.965], [8.355, 8.876, 7.03], [4.831, 10.38, 6.359], [0.05, 10.174, 6.25], [5.6, 1.847, 12.098], [6.27, 8.581, 8.598], [0.687, 0.964, 6.987], [2.358, 9.026, 10.742], [1.584, 2.826, 10.133], [10.127, 7.461, 5.846], [1.328, 7.94, 11.343], [0.096, 8.623, 8.262], [5.405, 4.219, 6.625], [5.302, 4.605, 10.178], [1.073, 3.748, 7.815], [0.381, 2.865, 8.97], [3.674, 9.359, 5.781], [9.103, 3.181, 11.343], [3.021, 3.514, 5.952], [7.86, 9.106, 10.489], [0.8, 4.905, 5.492], [5.384, 5.283, 14.184], [6.124, 5.54, 11.225], [5.934, 2.149, 13.703], [0.868, 6.426, 6.059], [6.158, 3.249, 9.889], [1.425, 3.586, 6.24], [3.498, 0.993, 8.582], [4.831, 1.484, 5.885], [4.603, 10.494, 7.952], [6.353, 0.595, 9.776], [6.742, 6.724, 6.868], [9.913, 8.779, 6.8], [4.023, 2.496, 8.184], [3.507, 0.714, 10.166], [1.83, 4.728, 12.189], [8.527, 9.741, 12.898], [6.732, 5.996, 13.657], [6.857, 8.356, 7.112], [3.853, 4.133, 10.72], [1.889, 7.239, 12.684], [9.67, 3.517, 9.853], [8.39, 4.502, 11.961], [1.055, 6.288, 7.678], [2.37, 5.804, 13.282], [7.413, 5.786, 12.183], [1.317, 7.613, 8.568], [8.763, 8.644, 11.755], [0.813, 2.128, 5.837], [4.285, 4.447, 21.966], [2.126, 0.716, 7.729], [4.825, 1.402, 14.591], [2.736, 2.398, 12.539], [6.137, 9.443, 6.116], [7.997, 1.951, 11.16], [1.269, 6.964, 10.046], [3.653, 9.891, 11.151], [9.999, 2.335, 12.388], [4.004, 5.751, 13.484], [5.452, 5.758, 7.239], [6.438, 1.895, 10.708], [3.242, 7.932, 6.447], [4.287, 6.706, 6.632], [5.074, 9.14, 10.845], [4.372, 2.923, 6.641], [5.309, 5.519, 8.845], [2.49, 3.457, 11.37], [8.297, 7.111, 12.017], [10.13, 9.114, 19.527], [7.63, 5.664, 20.174], [2.553, 3.323, 23.504], [4.303, 4.737, 23.989], [1.473, 4.83, 16.544], [9.541, 3.039, 21.311], [4.302, 9.984, 24.003], [6.057, 5.849, 23.709], [6.083, 8.309, 21.254], [9.552, 3.32, 23.508], [0.802, 4.735, 23.989], [2.526, 3.174, 21.42], [1.013, 2.955, 15.409], [2.552, 0.597, 23.707], [9.595, 8.078, 21.401], [4.302, 8.611, 25.475], [6.037, 3.11, 21.411], [7.799, 3.362, 25.462], [0.901, 5.572, 19.91], [5.272, 5.686, 15.807], [9.554, 2.069, 25.091], [2.552, 8.571, 23.519], [4.299, 3.365, 25.46], [0.804, 9.983, 24.003], [2.847, 3.206, 17.087], [4.207, 7.234, 21.158], [0.741, 9.687, 21.819], [0.924, 0.557, 20.232], [5.841, 4.59, 20.045], [7.805, 4.735, 23.993], [0.802, 6.169, 25.52], [7.996, 9.633, 21.567], [4.303, 0.926, 25.52], [6.05, 3.325, 23.506], [6.05, 8.572, 23.52], [0.796, 1.915, 21.699], [7.834, 4.476, 21.886], [0.803, 0.925, 25.521], [0.806, 3.364, 25.46], [1.08, 7.186, 21.23], [2.553, 7.316, 25.099], [2.739, 4.701, 20.051], [7.808, 6.169, 25.523], [9.552, 0.592, 23.712], [6.055, 0.598, 23.709], [4.326, 6.17, 18.354], [0.295, 3.65, 19.535], [10.075, 4.45, 16.848], [0.724, 4.481, 21.848], [9.554, 5.847, 23.705], [9.551, 8.569, 23.518], [4.303, 6.17, 25.519], [4.298, 0.569, 20.227], [7.801, 9.983, 24.005], [6.053, 2.073, 25.09], [4.304, 1.957, 21.692], [2.602, 8.476, 21.45], [7.769, 1.91, 21.663], [1.24, 0.97, 17.865], [2.554, 2.074, 25.089], [2.599, 9.734, 19.911], [2.552, 5.849, 23.704], [8.816, 7.549, 17.464], [10.35, 9.605, 16.666], [7.607, 0.58, 20.135], [7.803, 0.924, 25.525], [9.554, 7.315, 25.099], [0.803, 8.61, 25.475], [6.055, 7.318, 25.1], [2.581, 1.766, 19.908], [7.798, 8.609, 25.476], [8.01, 10.167, 18.123], [9.542, 1.285, 19.886], [4.316, 9.729, 21.879], [8.78, 1.012, 12.979], [1.78, 5.637, 14.798], [7.421, 1.695, 14.002], [4.326, 5.566, 20.366], [5.756, 6.428, 17.411], [3.492, 10.104, 12.722], [10.37, 8.595, 11.518], [6.377, 7.158, 19.603], [9.343, 9.076, 17.888], [2.653, 1.45, 17.015], [9.458, 3.462, 18.264], [8.947, 3.698, 14.614], [5.983, 1.765, 19.798], [3.344, 1.122, 13.612], [7.779, 7.149, 21.696], [5.944, 9.792, 19.933], [3.979, 0.718, 17.805], [9.858, 1.024, 14.686], [6.023, 8.037, 17.067], [1.449, 6.058, 18.053], [9.518, 6.44, 20.005], [9.103, 2.09, 17.044], [8.307, 3.745, 19.607], [9.812, 2.564, 15.456], [7.166, 5.531, 17.832], [2.469, 0.787, 15.429]]}, "structure_after_r2SCAN": {"cell_angstrom": [10.5, 10.5, 31.0], "elements": "O Si O O O O Si O O O Si O O O Si O O Si O Si O Si O O O Si O Si Si O Si Si O O O O Si O O O O O Si O O O O O Si Si Si Si O O O O O O O O Si O O Si Si Si O O Si O Si O O Hf O Hf Hf Hf Hf O Hf O Hf Hf O O Hf O Hf O Hf O Hf O O Hf O O O Hf O Hf O O O O O O O O O O Hf O O O O O O O O O O O Hf Hf Hf O Hf O O Hf O O O O Hf O Hf O Hf O O O O O Ga O O Ga Tc O O O Tc Tc Ga O O Ga O O O O O O O O O Tc O O", "tags": "0101000010011010010001010111010000100011110111101101010110111110100100111122112212211212121122221111122122211221212221111222122111121211122221211111111111111111111111111111", "positions_angstrom": [[2.121, 7.28, 5.475], [6.366, 9.502, 9.91], [10.264, 1.556, 8.21], [5.615, 3.784, 13.912], [2.691, 8.242, 7.965], [8.355, 8.876, 7.03], [4.831, 10.38, 6.359], [0.05, 10.174, 6.25], [5.625, 1.852, 12.084], [6.27, 8.581, 8.598], [0.687, 0.964, 6.987], [2.32, 9.106, 10.739], [1.566, 2.845, 10.146], [10.127, 7.461, 5.846], [1.303, 8.004, 11.323], [0.096, 8.623, 8.262], [5.405, 4.219, 6.625], [5.3, 4.628, 10.179], [1.073, 3.748, 7.815], [0.381, 2.865, 8.97], [3.674, 9.359, 5.781], [9.103, 3.239, 11.293], [3.021, 3.514, 5.952], [7.835, 9.165, 10.485], [0.8, 4.905, 5.492], [5.384, 5.341, 14.127], [6.108, 5.57, 11.234], [5.976, 2.215, 13.67], [0.868, 6.426, 6.059], [6.166, 3.282, 9.894], [1.425, 3.586, 6.24], [3.498, 0.993, 8.582], [4.831, 1.484, 5.885], [4.603, 10.494, 7.952], [6.344, 0.628, 9.749], [6.742, 6.724, 6.868], [9.913, 8.779, 6.8], [4.023, 2.496, 8.184], [3.512, 0.757, 10.171], [1.834, 4.789, 12.15], [8.517, 9.809, 12.882], [6.752, 6.041, 13.648], [6.857, 8.356, 7.112], [3.848, 4.161, 10.702], [1.876, 7.311, 12.662], [9.658, 3.558, 9.803], [8.393, 4.557, 11.919], [1.055, 6.288, 7.678], [2.385, 5.876, 13.219], [7.412, 5.833, 12.163], [1.317, 7.613, 8.568], [8.742, 8.704, 11.741], [0.813, 2.128, 5.837], [4.451, 4.445, 21.819], [2.126, 0.716, 7.729], [4.888, 1.456, 14.573], [2.747, 2.465, 12.54], [6.137, 9.443, 6.116], [8.008, 1.986, 11.137], [1.274, 6.997, 10.056], [3.645, 9.925, 11.136], [10.023, 2.406, 12.32], [4.018, 5.844, 13.429], [5.452, 5.758, 7.239], [6.448, 1.919, 10.685], [3.242, 7.932, 6.447], [4.287, 6.706, 6.632], [5.054, 9.166, 10.812], [4.372, 2.923, 6.641], [5.309, 5.519, 8.845], [2.485, 3.5, 11.351], [8.274, 7.171, 11.996], [10.313, 9.113, 19.35], [7.79, 5.669, 20.025], [2.721, 3.295, 23.361], [4.472, 4.709, 23.847], [1.58, 4.832, 16.442], [9.7, 3.03, 21.183], [4.471, 9.956, 23.861], [6.226, 5.821, 23.567], [6.242, 8.316, 21.099], [9.72, 3.292, 23.365], [0.971, 4.707, 23.847], [2.686, 3.173, 21.285], [1.138, 2.935, 15.38], [2.721, 0.569, 23.565], [9.745, 8.072, 21.26], [4.47, 8.583, 25.332], [6.206, 3.115, 21.26], [7.967, 3.334, 25.32], [1.041, 5.576, 19.78], [5.272, 5.688, 15.769], [9.722, 2.041, 24.949], [2.721, 8.543, 23.377], [4.468, 3.337, 25.318], [0.972, 9.955, 23.861], [2.991, 3.238, 17.017], [4.374, 7.243, 21.008], [0.906, 9.678, 21.678], [1.083, 0.562, 20.096], [5.997, 4.624, 19.914], [7.973, 4.707, 23.851], [0.971, 6.141, 25.378], [8.179, 9.616, 21.379], [4.472, 0.898, 25.378], [6.218, 3.297, 23.363], [6.219, 8.544, 23.378], [0.953, 1.91, 21.564], [8.002, 4.47, 21.746], [0.972, 0.897, 25.379], [0.974, 3.336, 25.318], [1.243, 7.186, 21.08], [2.722, 7.288, 24.956], [2.883, 4.705, 19.925], [7.977, 6.141, 25.381], [9.721, 0.564, 23.57], [6.224, 0.57, 23.567], [4.449, 6.272, 18.286], [0.418, 3.661, 19.402], [10.178, 4.457, 16.74], [0.882, 4.47, 21.71], [9.723, 5.819, 23.563], [9.72, 8.541, 23.376], [4.471, 6.142, 25.376], [4.456, 0.58, 20.088], [7.97, 9.955, 23.863], [6.222, 2.045, 24.948], [4.474, 1.958, 21.557], [2.761, 8.478, 21.307], [7.921, 1.893, 21.522], [1.344, 1.016, 17.806], [2.722, 2.046, 24.947], [2.755, 9.743, 19.774], [2.72, 5.821, 23.562], [8.999, 7.593, 17.284], [10.542, 9.649, 16.514], [7.766, 0.596, 19.978], [7.972, 0.896, 25.382], [9.723, 7.287, 24.956], [0.972, 8.582, 25.332], [6.223, 7.29, 24.958], [2.739, 1.784, 19.781], [7.967, 8.581, 25.334], [8.172, 10.18, 17.973], [9.701, 1.29, 19.741], [4.476, 9.722, 21.736], [8.799, 1.082, 12.916], [1.805, 5.682, 14.728], [7.483, 1.829, 13.966], [4.464, 5.572, 20.228], [5.876, 6.471, 17.322], [3.533, 10.139, 12.71], [10.343, 8.648, 11.496], [6.563, 7.19, 19.422], [9.519, 9.114, 17.717], [2.766, 1.487, 16.96], [9.57, 3.452, 18.147], [9.098, 3.782, 14.508], [6.138, 1.782, 19.653], [3.43, 1.183, 13.549], [7.925, 7.14, 21.555], [6.104, 9.809, 19.797], [4.092, 0.73, 17.722], [9.922, 1.081, 14.569], [6.158, 8.05, 16.873], [1.589, 6.066, 17.937], [9.668, 6.461, 19.85], [9.168, 2.117, 16.917], [8.424, 3.735, 19.488], [9.913, 2.612, 15.352], [7.309, 5.578, 17.654], [2.579, 0.802, 15.398]]}, "run_times": ["melt and quench of 2 cells with the learned potential PET-MAD, 64 runs (172 atoms): 3,094 to 6,171 s each on 4 vCPUs (AMD EPYC, Intel Xeon).", "r²SCAN relaxation, 128 runs (172 atoms): 133 to 1,219 s each on 16 vCPUs (AMD EPYC, Intel Xeon).", "HSE06 single point, 4 runs (172 atoms): 680 to 1,584 s each on 16 vCPUs (AMD EPYC, Intel Xeon)."]}